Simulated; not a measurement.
{"formula": "Al2SiO5", "space_group": "Pnma", "property": "point defect", "of": {"defect": "interstitial Si"}, "method": {"name": "r²SCAN supercell at one k-point, searched from several starting structures in PBEsol, corrected for its size, and set against HSE06's band edges", "program": "VASP 6.6.1, with our DFT code for the band edges and the permittivity, and pydefect 0.10.1 for the correction"}, "notes": ["Charges from +4 to −4 were calculated, in a supercell of 64 atoms whose images lie 9.5 Å apart. There, at one mean-value k-point, away from Γ, VASP relaxed 30 defect structures with PBEsol, and then, with r²SCAN, the best at each charge that the defect held. A relaxation stops, often at its first step in the second functional, once it is predicted to gain under 4 meV more in the first or 8 meV in the second, and that gain is counted. One that runs out of steps may have up to 50 meV left. The size correction (after Kumagai and Oba) uses a static permittivity of 6.5 to 7.5 by axis.", "The remaining notes are on the crystal's structure and ground state.", "The gap in r²SCAN is typically 20 to 30% too narrow, by our tests."], "caution": "Some of these results are doubtful; see the notes after them.", "structure": {"cell": {"a": 7.68, "b": 5.767, "c": 7.499}, "sites": [["Al", "4a", 0, 0, 0], ["Al", "4c", 0.1549, 0.25, 0.3575], ["Si", "4c", 0.3403, 0.25, 0.8464], ["O", "4c", 0.0017, 0.25, 0.5231], ["O", "4c", 0.0665, 0.25, 0.1431], ["O", "4c", 0.4091, 0.25, 0.6399], ["O", "8d", 0.2227, 0.0143, 0.8742]], "relaxed_in": "r²SCAN", "starting_structure": "a measured one from the Crystallography Open Database"}, "values": {"host_band_gap_eV": 7.07, "stable_charges": null, "transition_levels": [{"charges": "+4/+3", "above_valence_band_eV": 2.57, "below_conduction_band_eV": 4.5}, {"charges": "+3/+2", "above_valence_band_eV": null, "below_conduction_band_eV": null}, {"charges": "+2/+1", "above_valence_band_eV": null, "below_conduction_band_eV": null}, {"charges": "+1/0", "above_valence_band_eV": 4.6, "below_conduction_band_eV": 2.47}, {"charges": "0/-3", "above_valence_band_eV": 6.34, "below_conduction_band_eV": 0.73}, {"charges": "-3/-4", "above_valence_band_eV": 6.97, "below_conduction_band_eV": 0.1}], "formation_energy_with_fermi_level_at_valence_band_top_eV": {"+4": -8.39, "+3": -5.82, "+2": null, "+1": 1.96, "0": 6.55, "-1": 12.94, "-2": 19.3, "-3": 25.57, "-4": 32.55}, "formation_energy_with_fermi_level_in_mid_gap_eV": null, "growth_for_these_energies": {"favours_the_defect": "most", "chemical_potentials_from_elements_at_0_K_eV": {"Si": 0.0}, "in_equilibrium_with": ["elemental Si"]}, "opposite_growth": {"chemical_potentials_from_elements_at_0_K_eV": {"Si": -6.88}, "in_equilibrium_with": ["O₂ gas at 1000 K and 1 bar", "solid Al₂O₃ from the Materials Project"], "adds_to_formation_energy_eV": 6.87}, "unpaired_electrons": {"+4": 0, "+3": 1, "+2": 0, "+1": 1, "0": 0, "-3": 1, "-4": 0}, "capture_of_a_carrier": {"charge_before": 4, "captures": "electron", "zero_phonon_line_eV": 4.51, "relaxation_energy_eV": 2.65, "mean_phonon_energy_meV": 22, "huang_rhys_factor": 120.2, "classical_barrier_to_nonradiative_capture_eV": 0.32, "emission_peak_if_radiative_eV": 1.85, "emission_width_at_300_K_eV": 0.9}}, "ground_state": {"method": "r²SCAN", "program": "our DFT code", "energy_above_hull_meV_per_atom": 0, "magnetic_order": "none"}, "notes_on_the_results": {"notes": ["Aligned by the mean electrostatic potential, HSE06's valence-band top lies 0.90 eV below r²SCAN's, and its conduction-band bottom 0.20 eV above r²SCAN's, whose gap is 5.97 eV with the supercell's settings. Unless it is said below, a deep level stays put while those edges move, so its depth changes by that edge's shift.", "The level (0/−3) takes more than one electron at once, but there the charge −1 lies 0.05 eV higher and −2 lies 0.07 eV higher, so near that a negative U isn't shown.", "At a charge of +1, with one unpaired electron and 46% of the atoms' spin on one Si, it has 1 O at 1.56 Å, and one O atom has moved 1.3 Å off its site. At a charge of +3, with one unpaired electron and 49% of the atoms' spin on one Si, it has 3 O at 1.63 to 1.83 Å, and one Al atom has moved 1.5 Å away from it. At a charge of +4, it has 4 O at 1.58 to 1.75 Å, and one Al atom has moved 1.5 Å away from it. At a charge of 0, it has 1 O at 1.58 Å, and one Al atom has moved 1.2 Å away from it. At a charge of −3, with one unpaired electron and 49% of the atoms' spin on one Si, it has 1 Si at 2.16 Å and 2 Al at 2.42 to 2.63 Å, and one O atom has moved 1.5 Å away from it.", "At a charge of −2 it or the atoms near it can rearrange, but the best such structure that was found misses being stable by 0.07 eV where it comes nearest: it has 2 O at 2.11 to 2.31 Å, 2 Si at 2.29 Å and 1 Al at 2.47 Å.", "At a charge of +4 the defect can capture an electron from the conduction-band bottom, which frees 4.51 eV. The atoms then move, by 4.3 amu^½ Å in mass-weighted distance, and give 2.65 eV to phonons, so the emission peaks at 1.85 eV. Of that relaxation, 0.58 eV is the correction for the cell's size, mostly for the ions' polarisation beyond it. The motion and its forces are only those within the cell. By the forces that set off that motion, the phonons' mean energy is 22 meV, and so the Huang–Rhys factor is 120. That makes the band 0.57 eV wide at half its height in the cold, and 0.90 eV at 300 K. The two states' parabolas cross 0.32 eV up, which is the classical barrier to capture without light. Any error in HSE06's gap passes into these energies. Stiff modes rule the phonons' mean energy, so the Huang–Rhys factor is a lower bound. In our tests in GaN, this method's emission peaks were 0.15 to 0.9 eV too low.", "That near the conduction-band bottom, and at so high a charge, (−3/−4) may not lie in the gap at all, given the error of the correction for the cell's size.", "The closed shell at a charge of +2 came out unstable beside a stable open one, from whose structure it wasn't started. So a lower form or spin of it may have been missed, and its energy and levels aren't settled. That charge may be the lowest in mid-gap, so the energy there isn't settled.", "These numbers aren't settled, and are only for information. The charges that came out stable are +4, +3, +1, 0, −3 and −4. With the Fermi level at the valence-band top, the formation energy came out at −1.32 eV at a charge of +2. Counted from the valence-band top, the runs put the level (+3/+1) at 3.89 eV. In mid-gap the formation energy came out at 4.79 eV.", "O₂ is taken as no richer than at 1000 K and 1 bar, and all else is at 0 K. With the Fermi level less than 2.10 eV above the valence-band top its energy is below zero, so it would form until it had pushed the Fermi level back.", "The size correction reaches 5.8 eV, so the energy at a charge of +4, +3, +2 and −4 is less sure. The level (−3/−4) lies inside r²SCAN's own conduction band, and would leave the gap if it moved with that edge to HSE06's. Its structure at a charge of +2 and −4 isn't described here, and may differ by bonds that are broken or made. Each charge's spin was chosen at a k-point that splits degenerate levels, and in PBEsol unless another came close there, so a higher one may be the true one. Only its likeliest places were calculated, so a lower one may have been missed. Only the nearest neighbours are listed, so longer bonds may be left out. HSE06 often makes so wide a gap too narrow, by a few tenths of an eV or, in the widest, by over 2 eV, so levels may lie further from one edge or both than is given, and one just inside the true gap may be missed. The edges' error also passes into the formation energies of charged states, and of those with a shallow or localised carrier.", "Another form of this crystal is 5 meV per atom lower, so this one may be unstable to a distortion that this supercell can't hold."], "on_the_method": {"known_error": "This sort of defect wasn't checked systematically, but donors' levels deeper than 0.1 eV were 0.4 eV from measured ones on average, and anion vacancies' 0.6 eV; formation energies were 0.5 eV off for Schottky and Frenkel pairs, nearly all in halides, and a like calculation of neutral oxygen vacancies was 0.8 eV off."}}, "run_times": {"this_property": ["Our DFT code, r²SCAN single point (32 atoms, 36 k-points): 11 s on 4 vCPUs (AMD EPYC).", "Our DFT code, HSE06 single point with band energies (32 atoms, 16 k-points, bands at 2 k-points): 62 s on 16 vCPUs (AMD EPYC).", "Our DFT code, r²SCAN single point with band energies (32 atoms, 54 k-points, bands at 4 k-points): 15 s on 4 vCPUs (AMD EPYC).", "Our DFT code, r²SCAN DFPT Γ-point phonons, permittivity and Born charges with their ground state (32 atoms, 36 k-points, further k-points of its own for the field's response): 47 s on 16 vCPUs (AMD EPYC).", "pydefect, finite-size charge corrections, 35 runs: 1 to 2 s each on 4 vCPUs (Intel Xeon), summing to 68 s.", "Its runs, timed or not, include those on the perfect crystal, and any on an element, but not those behind its hull of competing phases."]}}